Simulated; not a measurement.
{"formula": "RhPt7Bi2Sb2", "space_group": "I4/mmm", "property": "altermagnetism and spin splitting", "method": {"name": "r²SCAN", "program": "dft", "known_error": "Its classing of a given order agreed with a second analysis for all 137 antiferromagnets in our tests, so it is as sure as the calculated order and structure."}, "notes": ["The values leave out spin–orbit coupling.", "The remaining notes are on the crystal's structure and ground state.", "The magnetic orders were compared without spin–orbit coupling, which is strong on Rh, and can change which is lowest.", "r²SCAN can give a metal moments that are too large, or that the real one lacks, and can choose the wrong order."], "structure": {"cell": {"a": 3.976, "c": 31.609}, "sites": [["Rh", "2a", 0, 0, 0], ["Pt", "2b", 0, 0, 0.5], ["Pt", "4e", 0, 0, 0.301], ["Pt", "8g", 0, 0.5, 0.0622], ["Bi", "4e", 0, 0, 0.213], ["Sb", "4e", 0, 0, 0.3833]], "relaxed_in": "r²SCAN", "starting_structure": "a calculated one from the Alexandria database"}, "values": {"is_altermagnet": false, "largest_spin_moment_within_a_sphere_μB": 1.12}, "ground_state": {"method": "r²SCAN", "program": "dft", "energy_above_hull_meV_per_atom": 46, "magnetic_order": "antiferromagnetic"}, "notes_on_the_results": {"notes": ["In the calculated order, spins are parallel out to 15.90 Å, and opposed in all of the Rh–Rh pairs at 16.05 Å and in none at 16.39 Å. The real crystal's pattern can be another.", "It isn't an altermagnet, since a translation takes one spin's atoms to the other's, which makes the two spins' bands the same at every k-point. None of the orders that were searched is one."]}}